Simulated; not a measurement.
{"title": "On CoCl₂(10-14) with one added CoCl₂ unit, one Co atom takes 1 THF", "sort": "ligand addition", "process": "A model of a step in thermal atomic layer etching. Materials and reagents are varied systematically, so this pair needn't be a known or workable etch.", "surface": "CoCl₂(10-14) with one added CoCl₂ unit. The reacting atom is the added Co. As prepared it has 4 Cl as neighbours, of which 1 Cl is terminal. But the starting surface here is a rebuilt form that a search found, 0.15 eV below the prepared one in r²SCAN+rVV10, in which the Co atom has moved 2.9 Å and has 4 Cl as neighbours.", "notation": "Each energy is that of its equation's right side less the left, so it's negative where energy is released. What isn't in square brackets is a gas. THF is tetrahydrofuran.", "series": [{"series": "On chlorides, heavier halides and chlorinated surfaces, a metal atom takes 1 THF", "what_changes": "the surface", "here": "CoCl₂(10-14) with one added CoCl₂ unit"}, {"series": "On CoCl₂(10-14) with one added CoCl₂ unit, one Co atom takes 1 of a neutral base", "what_changes": "the ligand", "here": "THF"}, {"series": "On CoCl₂(10-14) with one added CoCl₂ unit, one Co atom takes one THF after another", "what_changes": "their number", "here": 1}], "method": {"slab": "The slab was cut from the crystal, at r²SCAN+rVV10's lattice, as a stoichiometric and nonpolar one whose ending the learned potential PET-MAD chose. Both its sides were relaxed in r²SCAN+rVV10 before its lowest atoms were held. One formula unit was then put on top, in the lowest place that the potential found, as a model of a rough surface. Its ions start in high spin, all parallel. The searches for lower electronic states keep that order, and no Hubbard U is used. For this record DFT relaxed all but the 18 held atoms of the slab's 75 (Co₂₅Cl₅₀), in a periodic cell of 12.70 by 12.70 Å at 67° (1.49 nm²) that is 30 Å high.", "dft": "Plane-wave PAW DFT in our DFT code, with a cutoff of 570 eV (around which the plane waves fade out), the Γ point alone, Gaussian smearing of 0.02 eV and a dipole correction. Each gas is one molecule in a box, at the same cutoff. Structures were converged on r²SCAN+rVV10's own forces, to 0.03 eV/Å unless a doubt says otherwise, by our optimiser, in which a learned potential only chooses the next point. Each energy is then a single point with a search for lower electronic states, magnetic ones included. The values in HSE06-D3(BJ), rev-vdW-DF2, RPBE and ωB97M-V are such single points on r²SCAN+rVV10's structures, and not those methods' own minima or saddles. RPBE has no dispersion term, so can put a state that dispersion binds, as it does a large adsorbed molecule, far too high.", "search": "Each changed surface was searched with the potential PET-MAD-S 1.6, learned from r²SCAN without spin, with D3(BJ) added, in 144 to 480 relaxations from random starts, short hot dynamics, ligands placed anew and hops of anions. That potential was shown Mg in place of Co, and Zn for the reacting atom. The lowest forms were then annealed and ranked again by a second learned potential, for further starts. Only forms in which every ligand is whole and bonded to the reacting atom, and no other metal atom has moved by over 1.6 Å, were counted. Those counts include a deeper search, from new starts and with more moves of anions, for the surface without its Co atom and 2 Cl. The vacancy was also searched without the limit on moves, which gained 0.1 eV at most. More starts were then made from these states' forms and their relatives' (with other ligands, or more or fewer, on this slab or a like one), and most were first relaxed and ranked with a second learned potential. Such a start led DFT to the given form of [the starting surface] and [the surface with 1 THF on its Co atom]. This record's counts and times leave out that ranking, and the starts that weren't kept. Molecules' shapes and spins were searched with the learned potential OrbMol-v2. DFT relaxed the lowest one or few of each, and its own lowest is given. A lower form may exist.", "crystal": "The bulk crystal is CoCl₂ in the space group R-3m, relaxed in r²SCAN+rVV10, with a 7×7×7 mesh of k-points. It starts as a ferromagnet, and its largest moment in μB ends at 2.7 in HSE06-D3(BJ), 2.5 in RPBE, 2.5 in rev-vdW-DF2, 2.6 in r²SCAN+rVV10 and 2.7 in ωB97M-V."}, "known_errors": ["This sort of step hasn't been checked against measurements on surfaces.", "A search with twice the effort and another seed led DFT to a form of one of the changed surfaces over 0.1 eV lower in 11 of 46 repeated cases (by up to 1.33 eV). Those repeats were made without any deeper search. On halides, slabs with 1.5 to 2.1 times the atoms changed 12 cases' energies by 0.076 eV on average (2.1% of their mean size), and by at most 0.22. VASP, on the same structures and where it found the same total moments, changed 26 cases' energies by 0.035 eV on average (1.3% of their mean size), and by at most 0.18. A finer k-mesh changed 24 cases' energies by 0.007 eV on average (0.2% of their mean size), and by at most 0.08.", "With two or more ligands on the atom, one search alone can miss a far lower form. ", "Molecules and crystals passed our check of the changes between like cases, against measured or tabulated enthalpies, which include the vibrations that these energies lack. r²SCAN+rVV10's mean errors, with their shares of the enthalpies' mean size, were 0.17 eV (5%) for 19 sublimations of halides, 0.10 eV (9%) for 13 gaseous dimers and adducts, 0.31 eV (33%) for 9 gas reactions that each exchange two to four F for Cl (half of it from InF₃ alone) and 0.33 eV (35%) for 4 reactions that form gaseous acetylacetonates. In the first two groups its values mostly lie above the enthalpies. On r²SCAN+rVV10's structures the four shares were 4, 8, 50 and 52% in HSE06-D3(BJ); 11, 10, 39 and 46% in rev-vdW-DF2; 43, 42, 41 and 53% in RPBE; 4, 5, 35 and 24% in ωB97M-V.", "Energies are electronic ones, extrapolated to no smearing, with no zero-point, thermal or entropy terms and no spin–orbit coupling. They hold for this slab and coverage, and the slab's size wasn't varied for this case.", "These are differences between minima. No barrier was calculated, nor any decomposition of the ligands, and each gas is the one written molecule, though some would condense or form larger ones."], "values": [{"quantity": "energy to take up the last ligand", "definition": "[the starting surface] + THF → [the surface with 1 THF on its Co atom]", "eV": {"r²SCAN+rVV10": -1.61, "HSE06-D3(BJ)": -1.69, "rev-vdW-DF2": -1.29, "RPBE": -0.63, "ωB97M-V": -1.84}, "agreement": "The 4 methods with dispersion agree on the sign, and span 0.55 eV, or 34% of r²SCAN+rVV10's value. RPBE, without dispersion, has the same sign as r²SCAN+rVV10."}, {"quantity": "energy for the atom to leave with its ligands", "definition": "[the surface with 1 THF on its Co atom] → [the surface without its Co atom and 2 Cl] + CoCl₂(THF)", "eV": {"r²SCAN+rVV10": 2.12, "HSE06-D3(BJ)": 2.08, "rev-vdW-DF2": 1.84, "RPBE": 0.45, "ωB97M-V": 2.15}, "agreement": "The 4 methods with dispersion agree on the sign, and span 0.31 eV, or 15% of r²SCAN+rVV10's value. RPBE, without dispersion, has the same sign as r²SCAN+rVV10."}, {"quantity": "energy for the atom to leave as its plain halide", "definition": "[the starting surface] → [the surface without its Co atom and 2 Cl] + CoCl₂", "eV": {"r²SCAN+rVV10": 1.56, "HSE06-D3(BJ)": 1.38, "rev-vdW-DF2": 1.44, "RPBE": 0.37, "ωB97M-V": 1.33}, "agreement": "The 4 methods with dispersion agree on the sign, and span 0.23 eV, or 15% of r²SCAN+rVV10's value. RPBE, without dispersion, has the same sign as r²SCAN+rVV10."}, {"quantity": "energy of the whole removal from this site", "definition": "[the starting surface] + THF → [the surface without its Co atom and 2 Cl] + CoCl₂(THF)", "eV": {"r²SCAN+rVV10": 0.51, "HSE06-D3(BJ)": 0.39, "rev-vdW-DF2": 0.55, "RPBE": -0.17, "ωB97M-V": 0.31}, "agreement": "The 4 methods with dispersion agree on the sign, and span 0.24 eV, or 47% of r²SCAN+rVV10's value. RPBE, without dispersion, has the opposite sign to r²SCAN+rVV10."}, {"quantity": "energy of the whole removal from the bulk crystal", "definition": "[one Co atom's share of the bulk crystal] + THF → CoCl₂(THF)", "eV": {"r²SCAN+rVV10": 1.25, "HSE06-D3(BJ)": 1.36, "rev-vdW-DF2": 1.0, "RPBE": 0.23, "ωB97M-V": 1.35}, "agreement": "The 4 methods with dispersion agree on the sign, and span 0.36 eV, or 29% of r²SCAN+rVV10's value. RPBE, without dispersion, has the same sign as r²SCAN+rVV10."}], "notes": ["With 1 THF, the Co atom has moved 3.8 Å from its place in the rebuilt surface.", "In rev-vdW-DF2 a slab has next to no gap where r²SCAN+rVV10 gives it one, so those values are less sure.", "HSE06-D3(BJ)'s values are less sure, since the program warned of the starting surface, the surface with 1 THF on its Co atom and the surface without its Co atom and 2 Cl (dispersion reference change).", "D3's coefficients for Co switch near these structures, by a step of about 0.05 eV for each such atom, so HSE06-D3(BJ)'s values, and any that build on them, are less sure."], "states": {"about": "All of these are r²SCAN+rVV10's, unless a key names another method. An atom's number is its place in the cell, and a bonded neighbour is any atom within about 1.3 times the sum of the covalent radii. Atoms' moments are Hirshfeld's. A slab's gap and edges are those of the whole thin slab at its k-points, surface states and underside included, so they aren't the material's own. Where a molecule has no bound empty level, its LUMO is a state of its box. The dipole is the whole cell's, and is positive where its positive end is on top. Numbers differ from state to state. Positions are those of the reacting atom, its ligands and their bonded neighbours, or of the atoms around a vacancy, with the vacuum along +z.", "each": [{"state": "the starting surface", "formula": "Co₂₅Cl₅₀", "other_starts_relaxed_by_dft_lie_higher_by_eV": [0.15], "bonded_neighbours_Å": {"Co73": "Cl74 2.19, Cl75 2.19, Cl63 2.30, Cl45 2.39"}, "bonds_that_tie_it_to_the_surface_Å": {"Co73": [2.19, 2.19, 2.3, 2.39]}, "bader_charges_e": {"Co73": 1.1}, "moments_muB": {"cell": 75.0, "Co73": 2.51, "sizes on the other Co": "2.62 to 2.64"}, "gap_eV": {"r²SCAN+rVV10": 1.24, "HSE06-D3(BJ)": 3.71}, "band_edges_from_the_vacuum_eV": {"r²SCAN+rVV10": {"highest_filled": -6.59, "lowest_empty": -5.35}, "HSE06-D3(BJ)": {"highest_filled": -7.79, "lowest_empty": -4.08}}, "dipole_e_Å": -0.15, "positions_Å": "Cl45 9.24 -4.32 13.93; Cl63 7.39 -1.58 14.16; Co73 8.33 -3.00 15.70; Cl74 10.11 -1.91 16.36; Cl75 6.64 -4.23 16.36"}, {"state": "the surface with 1 THF on its Co atom", "formula": "Co₂₅C₄H₈OCl₅₀", "other_starts_relaxed_by_dft_lie_higher_by_eV": [0.35, 0.52, 0.52, 0.58], "bonded_neighbours_Å": {"Co73": "O76 1.97, Cl74 2.21, Cl75 2.22, Cl62 2.30"}, "bonds_that_tie_it_to_the_surface_Å": {"Co73": [2.21, 2.22, 2.3]}, "ligands'_bonds_to_metal_atoms_Å": ["THF: O76–Co73 1.97"], "rise_from_its_starting_place_Å": 0.5, "bader_charges_e": {"Co73": 1.21, "O76": -1.09, "sum over the ligands": 0.09}, "moments_muB": {"cell": 75.0, "Co73": 2.59, "sizes on the other Co": "2.62 to 2.64"}, "gap_eV": {"r²SCAN+rVV10": 1.42, "HSE06-D3(BJ)": 3.88}, "band_edges_from_the_vacuum_eV": {"r²SCAN+rVV10": {"highest_filled": -5.78, "lowest_empty": -4.36}, "HSE06-D3(BJ)": {"highest_filled": -6.87, "lowest_empty": -3.0}}, "dipole_e_Å": 0.63, "positions_Å": "Cl62 10.28 0.49 13.98; Co73 10.62 -0.01 16.20; Cl74 9.61 -1.97 16.35; Cl75 12.84 0.02 16.35; O76 9.83 1.45 17.26; C77 10.61 2.68 17.49; C78 9.73 3.80 16.98; C79 8.32 3.28 17.29; C80 8.43 1.81 16.95; H81 11.56 2.57 16.95; H82 10.80 2.74 18.56; H83 9.96 4.75 17.47; H84 9.86 3.92 15.90; H85 8.09 3.41 18.35; H86 7.55 3.78 16.70; H87 8.27 1.63 15.88; H88 7.80 1.15 17.54"}, {"state": "THF", "formula": "C₄H₈O", "bader_charges_e": {"O1": -1.09}}, {"state": "the surface without its Co atom and 2 Cl", "formula": "Co₂₄Cl₄₈", "other_starts_relaxed_by_dft_lie_higher_by_eV": [1.27], "bonded_neighbours_Å": {"Cl62": "Co15 2.32, Co17 2.32", "Cl45": "Co7 2.42, Co17 2.49, Co15 2.49", "Co17": "Cl62 2.32, Cl63 2.32, Cl47 2.35, Cl49 2.49, Cl45 2.49", "Co15": "Cl62 2.32, Cl72 2.32, Cl44 2.35, Cl60 2.49, Cl45 2.49", "Cl72": "Co10 2.32, Co15 2.32", "Co10": "Cl61 2.32, Cl72 2.32, Cl58 2.35, Cl60 2.49, Cl59 2.49"}, "moments_muB": {"cell": 72.0, "sizes on the other Co": "2.62 to 2.64"}, "gap_eV": {"r²SCAN+rVV10": 1.56, "HSE06-D3(BJ)": 3.9}, "dipole_e_Å": 0.01, "positions_Å": "Co10 17.50 11.90 13.64; Co15 14.56 9.95 13.64; Co17 11.62 8.00 13.64; Cl45 14.06 7.51 13.74; Cl62 12.31 10.15 14.15; Cl72 15.25 12.10 14.15"}, {"state": "CoCl₂(THF)", "formula": "CoC₄H₈OCl₂", "other_starts_relaxed_by_dft_lie_higher_by_eV": [0.03, 0.04], "bonded_neighbours_Å": {"Co1": "O4 1.98, Cl2 2.12, Cl3 2.13"}, "bader_charges_e": {"Co1": 1.16, "Cl2": -0.62, "Cl3": -0.63, "O4": -1.1}, "moments_muB": {"molecule": 3.0, "Co1": 2.6, "Cl2": 0.17, "Cl3": 0.15}, "homo_lumo_gap_eV": {"r²SCAN+rVV10": 1.79, "HSE06-D3(BJ)": 4.22}, "positions_Å": "Co1 6.73 7.85 8.63; Cl2 6.16 8.25 10.63; Cl3 6.22 7.23 6.65; O4 8.68 8.12 8.47; C5 9.56 7.33 7.60; C6 10.93 7.47 8.22; C7 10.87 8.86 8.85; C8 9.47 8.89 9.43; H9 9.17 6.31 7.58; H10 9.49 7.76 6.60; H11 11.09 6.71 8.99; H12 11.73 7.37 7.48; H13 10.98 9.64 8.09; H14 11.63 9.02 9.62; H15 9.02 9.87 9.50; H16 9.40 8.38 10.39"}, {"state": "CoCl₂", "formula": "CoCl₂", "bonded_neighbours_Å": {"Co1": "Cl2 2.06, Cl3 2.06"}, "bader_charges_e": {"Co1": 1.06, "Cl3": -0.53}, "moments_muB": {"molecule": 3.0, "Co1": 2.58, "Cl2": 0.21, "Cl3": 0.21}}]}, "run_times": ["r²SCAN+rVV10 relaxation in our DFT code, with the learned potential PET-MAD choosing the steps, 12 runs (72 to 88 atoms): 349 to 2,340 s each on 16 vCPUs (AMD EPYC, AMD EPYC 9755, Intel Xeon).", "r²SCAN+rVV10 single point in our DFT code, with a search for lower electronic states, 12 runs (72 to 88 atoms): 265 to 1,494 s each on 16 vCPUs (AMD EPYC, AMD EPYC 9755, Intel Xeon, Intel Xeon 6975P-C).", "search for low forms with the learned potential PET-MAD and D3(BJ), 5 runs (72 to 88 atoms): 703 to 1,332 s each on 16 vCPUs (AMD EPYC, Intel Xeon).", "search for low forms with the learned potential PET-MAD and D3(BJ) (75 atoms): 936 s on 32 vCPUs (AMD EPYC).", "rev-vdW-DF2 single point in our DFT code, with a search for lower electronic states, 4 runs (72 to 88 atoms): 110 to 640 s each on 16 vCPUs (AMD EPYC, AMD EPYC 9755).", "RPBE single point in our DFT code, with a search for lower electronic states, 4 runs (72 to 88 atoms): 76 to 450 s each on 16 vCPUs (AMD EPYC, AMD EPYC 9755).", "HSE06-D3(BJ) single point in our DFT code, with a search for lower electronic states, 4 runs (72 to 88 atoms): 45 to 49 s each on one H100.", "ωB97M-V single point in our DFT code, with a search for lower electronic states, 3 runs (72 to 88 atoms): 134 to 149 s each on one H100.", "anneals by molecular dynamics, and relaxations with a learned potential, and not DFT, 3 runs (72 to 88 atoms): 70 to 132 s each on one shared H100.", "search for a molecule's low forms with the learned potential OrbMol-v2, 3 runs (3 to 16 atoms): 11 to 67 s each on 8 vCPUs (AMD EPYC, Intel Xeon).", "r²SCAN+rVV10 relaxation of a molecule in our DFT code, with the learned potential OrbMol-v2 choosing the steps, 5 runs (3 to 16 atoms): 16 to 746 s each on 16 vCPUs (AMD EPYC, Intel Xeon).", "r²SCAN+rVV10 single point of a molecule in our DFT code, with a search for lower electronic states, 2 runs (3 to 13 atoms): 41 to 79 s each on 8 vCPUs (AMD EPYC).", "rev-vdW-DF2 single point of a molecule in our DFT code, with a search for lower electronic states, 2 runs (3 to 13 atoms): 26 to 40 s each on 8 vCPUs (AMD EPYC).", "RPBE single point of a molecule in our DFT code, with a search for lower electronic states, 2 runs (3 to 13 atoms): 13 to 25 s each on 8 vCPUs (AMD EPYC).", "HSE06-D3(BJ) single point of a molecule in our DFT code, with a search for lower electronic states (13 atoms): 38 s on 8 vCPUs (AMD EPYC).", "a run of our DFT code that needed more memory (13 atoms): 41 s on 8 vCPUs (AMD EPYC).", "ωB97M-V single point of a molecule in our DFT code, with a search for lower electronic states, 2 runs (3 to 13 atoms): 18 to 27 s each on one H200.", "ωB97M-V single point in our DFT code, with a search for lower electronic states (72 atoms): 126 s on one H200.", "r²SCAN+rVV10 single point of a molecule in our DFT code, with a search for lower electronic states, 3 runs (16 atoms): 196 to 227 s each on 16 vCPUs (Intel Xeon, Intel Xeon 6975P-C).", "rev-vdW-DF2 single point of a molecule in our DFT code, with a search for lower electronic states (16 atoms): 183 s on 16 vCPUs (Intel Xeon).", "RPBE single point of a molecule in our DFT code, with a search for lower electronic states (16 atoms): 77 s on 16 vCPUs (Intel Xeon 6975P-C).", "HSE06-D3(BJ) single point of a molecule in our DFT code, with a search for lower electronic states (16 atoms): 293 s on 16 vCPUs (Intel Xeon Platinum 8488C).", "ωB97M-V single point of a molecule in our DFT code, with a search for lower electronic states (16 atoms): 797 s on 16 vCPUs (AMD EPYC).", "HSE06-D3(BJ) single point of a molecule in our DFT code, with a search for lower electronic states (3 atoms): 17 s on one H200.", "r²SCAN+rVV10 single point of the bulk crystal in our DFT code, with a search for lower electronic states (3 atoms): 8 s on 16 vCPUs (AMD EPYC).", "rev-vdW-DF2 single point of the bulk crystal in our DFT code, with a search for lower electronic states (3 atoms): 6 s on 16 vCPUs (AMD EPYC).", "RPBE single point of the bulk crystal in our DFT code, with a search for lower electronic states (3 atoms): 6 s on 16 vCPUs (AMD EPYC).", "HSE06-D3(BJ) single point of the bulk crystal in our DFT code, with a search for lower electronic states (3 atoms): 100 s on 16 vCPUs (AMD EPYC).", "ωB97M-V single point of the bulk crystal in our DFT code, with a search for lower electronic states (3 atoms): 30 s on one H200."]}